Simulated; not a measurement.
{"formula": "Mg14AlSi", "space_group": "P-6m2", "property": "Bader charges", "method": {"name": "r²SCAN, with Bader's analysis of the density", "program": "our DFT code", "known_error": "In our tests on over 100 crystals, our DFT code's and VASP's mean charges of an element differed by 0.01 e in the median, and by about 0.3 e at most, in perchlorates, where our DFT code's match a calculation with all the electrons."}, "notes": ["A Bader charge is not an oxidation state: in a salt it's usually smaller, and in an alloy it also counts how the atoms share the space.", "Our own script averages the atoms' charges, and gives any maximum of the density on a bond between two like atoms of a non-metal or metalloid to those atoms.", "Electrons between the atoms, as in an electride, count as an atom's unless the density has a maximum there."], "caution": "Some of these results are doubtful; see the notes after them.", "structure": {"cell": {"a": 6.234, "c": 10.114}, "sites": [["Mg", "2g", 0, 0, 0.2491], ["Mg", "3j", 0.8329, 0.1671, 0], ["Mg", "3k", 0.8347, 0.1653, 0.5], ["Mg", "6n", 0.4972, 0.5028, 0.2533], ["Al", "1c", "1/3", "2/3", 0], ["Si", "1d", "1/3", "2/3", 0.5]], "relaxed_in": "r²SCAN", "starting_structure": "a calculated one from the Alexandria database"}, "values": {"mean_charges_e": {"Mg": null, "Al": -3.55, "Si": -2.9}, "mean_basin_volumes_Å3": {"Mg": 11.6, "Al": 54.6, "Si": 46.0}, "electrons_outside_the_atoms_per_formula_unit": null}, "ground_state": {"method": "r²SCAN", "program": "our DFT code", "energy_above_hull_meV_per_atom": 76, "magnetic_order": "none"}, "notes_on_the_results": {"notes": ["The density has maxima away from the nuclei, whose 8.07 electrons per formula unit belong to no atom.", "Some are so faint that a small change of the density could remove them. Mg has +1.04 e with them and about +0.60 without, so its charge is not settled.", "The basins leave out 23% of the cell, where the density is under 0.001 electrons per bohr³ or belongs to no atom.", "The remaining notes are on the crystal's structure and ground state.", "Learned potentials relaxed some other structures of this formula and put them higher, and DFT didn't calculate them, so one may still be lower."]}, "run_times": {"this_property": ["Our DFT code, r²SCAN single point with Bader charges (16 atoms, 847 k-points): 29 s on 16 vCPUs (Intel Xeon)."]}}